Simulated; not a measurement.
{"formula": "Ba3SnP3", "space_group": "P2_1/c", "property": "point defect", "of": {"defect": "As on P's site", "site": ["P", "4e", 0.3407, 0.0314, 0.0806]}, "method": {"name": "r²SCAN+rVV10 supercell at one k-point, searched from several starting structures in PBEsol, corrected for its size, and set against HSE06's band edges", "program": "VASP 6.6.1, with our DFT code for the band edges and the permittivity, and pydefect 0.10.1 for the correction"}, "notes": ["Charges from +2 to −2 were calculated, in a supercell of 56 atoms whose images lie 9.5 Å apart. There, at one mean-value k-point, away from Γ, VASP relaxed 17 defect structures with PBEsol, and then, with r²SCAN+rVV10, the best at each charge that the defect held. A relaxation stops, often at its first step in the second functional, once it is predicted to gain under 4 meV more in the first or 8 meV in the second, and that gain is counted. One that runs out of steps may have up to 50 meV left. The size correction (after Kumagai and Oba) uses a static permittivity of 21 to 28 by axis. Of three sites it is on the one that is lowest at a charge of 0, by 0.06 and 0.10 eV in PBEsol. Its other charges were started only there, and on another site its levels may differ.", "An electron that might trap itself beside it wasn't sought. Only the nearest neighbours are listed, so longer bonds may be left out."], "caution": "The crystal's structure or ground state is in some doubt; see the notes after the results.", "values": {"host_band_gap_eV": 1.38, "stable_charges": [0], "transition_levels": [], "formation_energy_with_fermi_level_at_valence_band_top_eV": {"0": 0.07, "-1": 1.51, "-2": 2.89}, "formation_energy_with_fermi_level_in_mid_gap_eV": 0.07, "growth_for_these_energies": {"favours_the_defect": "most", "chemical_potentials_from_elements_at_0_K_eV": {"As": -0.83, "P": -0.68}, "in_equilibrium_with": ["solid Ba₃P₄ from the Materials Project", "solid Ba₁₄Sn₃As₁₂ (structure by analogy)", "solid Ba₃Sn₂P₄ from the Materials Project"]}}, "structure": {"cell": {"a": 8.819, "b": 12.697, "c": 8.625, "beta": 114.23}, "sites": [["Ba", "4e", 0.0001, 0.1648, 0.0088], ["Ba", "4e", 0.2321, 0.5696, 0.2016], ["Ba", "4e", 0.4396, 0.2053, 0.821], ["Sn", "4e", 0.3354, 0.5062, 0.8616], ["P", "4e", 0.1664, 0.1322, 0.433], ["P", "4e", 0.2574, 0.6972, 0.8749], ["P", "4e", 0.3407, 0.0314, 0.0806]], "relaxed_in": "r²SCAN+rVV10", "starting_structure": "a calculated one from the Materials Project"}, "ground_state": {"method": "r²SCAN+rVV10", "program": "our DFT code", "energy_above_hull_meV_per_atom": 0, "magnetic_order": "none"}, "notes_on_the_results": {"notes": ["Aligned by the mean electrostatic potential, HSE06's valence-band top lies 0.21 eV below r²SCAN+rVV10's, and its conduction-band bottom 0.17 eV above r²SCAN+rVV10's, whose gap is 1.00 eV with the supercell's settings. These values leave out spin–orbit coupling, which hardly changes the ground state's gap. Unless it is said below, a deep level stays put while those edges move, so its depth changes by that edge's shift.", "The defect is neutral at every Fermi level, with no level in the gap. No negative state was found to be stable in the gap (though the crossing (0/−1) lies only 0.06 eV inside the conduction band).", "At a charge of 0, it has 1 Sn at 2.57 Å, where P had 1 Sn at 2.49 Å.", "At a charge of −2 it or the atoms near it can rearrange, but the best such structure that was found misses being stable by 0.07 eV where it comes nearest: it has 1 Sn at 2.69 Å and 3 Ba at 3.13 to 3.26 Å, where P had 1 Sn at 2.49 Å and 2 Ba at 3.27 Å, and lies 0.5 Å off the site.", "The remaining notes are on the crystal's structure and ground state.", "At its size, the gap in r²SCAN+rVV10 is typically 20 to 40% too narrow, by our tests, and can be under half the real one."], "on_the_method": {"known_error": "This sort of defect wasn't checked systematically, but donors' levels deeper than 0.1 eV were 0.4 eV from measured ones on average, and anion vacancies' 0.6 eV; formation energies were 0.5 eV off for Schottky and Frenkel pairs, nearly all in halides, and a like calculation of neutral oxygen vacancies was 0.8 eV off."}}, "run_times": {"this_property": ["Our DFT code, r²SCAN single point (28 atoms, 12 k-points): 24 s on 4 vCPUs (AMD EPYC).", "Our DFT code, r²SCAN single point (28 atoms, 48 k-points): 22 s on 16 vCPUs (AMD EPYC).", "Our DFT code, r²SCAN single point with band energies, 3 runs (28 atoms, 12 k-points): from 11 s (bands at 10 k-points) to 31 s (bands at 49 k-points) on 16 vCPUs (AMD EPYC), summing to 57 s.", "Our DFT code, HSE06 single point with band energies (28 atoms, 10 k-points, bands at 6 k-points): 6.3 min on 32 vCPUs (AMD EPYC).", "Our DFT code, r²SCAN single point with band energies (28 atoms, 24 k-points, bands at 4 k-points): 14 s on 16 vCPUs (AMD EPYC).", "Our DFT code, r²SCAN DFPT Γ-point phonons, permittivity and Born charges with their ground state (28 atoms, 32 k-points, further k-points of its own for the field's response): 6.4 min on 16 vCPUs (AMD EPYC).", "pydefect, finite-size charge corrections, 14 runs: 2 to 3 s each on 4 vCPUs (AMD EPYC), summing to 34 s.", "Its runs, timed or not, include those on the perfect crystal, and any on an element, but not those behind its hull of competing phases."]}}